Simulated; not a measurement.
{"formula": "KZnAs", "space_group": "P6_3/mmc", "property": "dielectric response", "method": {"name": "r²SCAN perturbation theory for the field, and r²SCAN+rVV10 finite displacements for the vibrations, at 0 K", "program": "dft", "known_error": "In our tests against measurements, in r²SCAN, electronic permittivities of main-group and closed-shell compounds were typically 4% too high (65 crystals), and static ones under 20 were 4% off (85, mostly measured at room temperature)."}, "notes": ["In our tests on crystals that have gaps under 1.5 eV and no Pb or Bi, the electronic permittivity was up to 40% off.", "The indices and the reflectance, at normal incidence, hold well below the gap and above the vibrations, and the polarisability is by Clausius and Mossotti's relation. A single permittivity is a mean over directions, and the single index and the reflectance follow from the mean electronic permittivity. The principal indices are listed lowest first, and the birefringence is their spread.", "Tensors have x along a and y in the plane of a and b, and a Born tensor is that of the atom at its site's listed position, with a row for each direction of the field.", "The listed frequencies are harmonic, at Γ and transverse, with each degenerate set given once. Stability away from Γ wasn't calculated."], "caution": "Some of these results are doubtful; see the notes after them.", "values": {"static_permittivity": 11.6, "electronic_permittivity": 8.27, "ionic_permittivity": 3.32, "refractive_index": 2.88, "principal_refractive_indices": [2.078, 3.201, 3.201], "birefringence": 1.123, "reflectance_below_the_gap": 0.234, "electronic_polarisability_Å3_per_formula_unit": 13.0, "static_permittivity_tensor": [[14.0, 0, 0], [0, 14.0, 0], [0, 0, 6.84]], "electronic_permittivity_tensor": [[10.2, 0, 0], [0, 10.2, 0], [0, 0, 4.32]], "born_charges_e": [{"site": "K", "mean": 1.06, "tensor": [[0.93, 0, 0], [0, 0.93, 0], [0, 0, 1.34]]}, {"site": "Zn", "mean": 1.51, "tensor": [[2.3, 0, 0], [0, 2.3, 0], [0, 0, -0.05]]}, {"site": "As", "mean": -2.58, "tensor": [[-3.22, 0, 0], [0, -3.22, 0], [0, 0, -1.28]]}], "infrared_active_frequencies_cm-1": [102, 105, 146, 245], "permittivity_that_each_adds": [0.32, 0.95, 0.52, 1.54], "other_optical_frequencies_cm-1": [51, 77, 94, 111, 161, 245], "highest_polar_longitudinal_frequency_cm-1": 272}, "structure": {"cell": {"a": 4.196, "c": 10.109}, "sites": [["K", "2a", 0, 0, 0], ["Zn", "2c", "1/3", "2/3", 0.25], ["As", "2d", "1/3", "2/3", 0.75]], "relaxed_in": "r²SCAN+rVV10", "starting_structure": "a measured one from the Crystallography Open Database"}, "ground_state": {"method": "r²SCAN+rVV10", "program": "dft", "energy_above_hull_meV_per_atom": 0, "magnetic_order": "none"}, "notes_on_the_results": {"notes": ["The least direct gap is only 0.88 eV in r²SCAN+rVV10, whose gaps are usually too narrow, so the electronic permittivity and the figures that grow with it may be too large. In our tests r²SCAN's ε∞ was 7% above measurement in GaAs, but 29% in Cu₂O, whose band edge has d states.", "Of the 3.32 that the ions add to the mean permittivity, 1.54 comes from the vibration at 245 cm⁻¹ (kinetic energy 52% Zn and 48% As), 0.95 from that at 105 cm⁻¹ (78% K, 11% Zn and 11% As) and 0.52 from that at 146 cm⁻¹ (77% K and 17% Zn). The lowest vibration that adds 0.1 or more is at 102 cm⁻¹ (52% As and 47% Zn), and adds 0.32. The polar vibrations' mean frequency, weighted by what each adds and taken over inverse squares, is 141 cm⁻¹.", "The lowest optical vibration's kinetic energy is 52% As and 48% Zn, and the highest one's 52% Zn and 48% As.", "The structure's symmetry forbids piezoelectricity.", "The remaining notes are on the crystal's structure and ground state.", "At its size, the gap in r²SCAN+rVV10 is typically 20 to 40% too narrow, by our tests, and can be under half the real one."]}, "run_times": {"this_property": ["r²SCAN+rVV10 finite-difference Γ-point phonons with their ground state (6 atoms, 192 k-points): 20 s on 16 vCPUs (AMD EPYC).", "r²SCAN DFPT permittivity and Born charges with their ground state (6 atoms, 192 k-points, 500-point k-mesh for the density and further k-points of its own for the field's response): 2.4 min on 4 vCPUs (AMD EPYC).", "Together these used 15 vCPU-minutes."]}}